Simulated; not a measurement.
{"formula": "La3Mg4Sn4", "space_group": "Immm", "property": "magnetic moments under pressure", "method": {"name": "r²SCAN, from cells of slightly less and more volume with the shape and atoms relaxed, at 0 K", "program": "dft", "known_error": "In our tests of r²SCAN on three strongly magnetic metals, the net moment's fall with pressure was within 12% of the measured one in two of them, but three times too small in YFe₂, and in 29 crystals whose d ln m/d ln V was 1 or more, another meta-GGA found no magnetic order in half, and typically differed by a factor of two in the rest."}, "notes": ["The values leave out spin–orbit coupling."], "caution": "Some of these results are doubtful; see the notes after them.", "structure": {"cell": {"a": 4.603, "b": 8.508, "c": 15.575}, "sites": [["La", "2a", 0, 0, 0], ["La", "4j", 0.5, 0, 0.3899], ["Mg", "8l", 0, 0.31, 0.3243], ["Sn", "4h", 0, 0.2183, 0.5], ["Sn", "4i", 0, 0, 0.2278]], "relaxed_in": "r²SCAN", "starting_structure": "a calculated one from the Alexandria database"}, "values": {"log_moment_slope_with_log_volume": null, "hydrostatic_bulk_modulus_GPa": 50.3}, "ground_state": {"method": "r²SCAN", "program": "dft", "energy_above_hull_meV_per_atom": 37, "magnetic_order": "ferromagnetic"}, "notes_on_the_results": {"notes": ["With 2% less and more volume (steps of 0.02 in ln V), and the shape and atoms relaxed, in the same magnetic order, the pressure changes by +1.04 and −0.97 GPa, which is a bulk modulus of 50.3 GPa. Each 1% of volume changes a by 0.14%, b by 0.60% and c by 0.26%.", "The integral of the spin density's size, which is 0.09 μB per atom, changes by −5.84% when squeezed and by +3.48% when stretched. Those make no single slope, as where the spin state changes. The squeezed side alone gives a d ln m/d ln V of 2.92 and the stretched side 1.74, and neither counts as a result.", "The remaining notes are on the crystal's structure and ground state.", "DFT often gives a metal weak moments that the real one lacks, so this one's may not be real."]}, "run_times": {"this_property": ["r²SCAN relaxation in a fixed cell, 8 runs (11 atoms, 288 k-points, spin-polarised): from 20 s (2 steps) to 86 s (3 steps) on 16 vCPUs, summing to 6.0 min."]}}